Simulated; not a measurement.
{"formula": "TiV3N4", "space_group": "Pm-3m", "property": "core-level shift in X-ray photoemission", "of": {"line": "V 2p", "reference": "vanadium, in space group 229"}, "method": {"name": "r²SCAN without spin–orbit coupling, with a core electron lifted to the Fermi level on one atom in a supercell of 64 atoms, and the valence electrons relaxed (ΔSCF). Our own script subtracts the reference crystal's result", "program": "VASP 6.6.1", "known_error": "Our only tests on magnets were ten lines of Fe, Co, Ni, NiO, Co₃Sn₂S₂, CuBi₂O₄ and VN (to which r²SCAN gives moments), of which divalent Cu's lay 1.5 eV below the measured one, and the others from 0.7 below to 0.4 above, while in ionic oxides without moments most lines were about 1 eV too high."}, "notes": ["A positive shift is a higher binding energy than the reference's. The initial-state part is from the level's depth in the ground state, and the screening part is positive where the hole is screened less well than in the reference. Satellites, vibrations and surfaces are left out.", "The level's depth is from the crystal's own cell, and the screening part from two runs of the supercell with the same settings, with the hole and without. There the hole's atom is a species of its own, and the others may have softer PAW files.", "The reference was calculated at its measured structure.", "The remaining notes are on the crystal's structure and ground state.", "r²SCAN can give a metal moments that are too large, or that the real one lacks, and can choose the wrong order."], "caution": "The crystal's structure or ground state is in some doubt; see the notes after the results.", "values": {"binding_energy_from_the_fermi_level_eV": 512.6, "binding_energy_shift_eV": 0.5, "initial_state_part_eV": 0.95, "screening_part_eV": -0.45, "counted_from": "the Fermi level", "reference_counted_from": "the Fermi level"}, "structure": {"cell": {"a": 4.18}, "sites": [["Ti", "1a", 0, 0, 0], ["V", "3c", 0, 0.5, 0.5], ["N", "1b", 0.5, 0.5, 0.5], ["N", "3d", 0.5, 0, 0]], "relaxed_in": "r²SCAN", "starting_structure": "an ordered model of a disordered alloy, made by putting other elements into a structure from the Materials Project or the Crystallography Open Database and relaxing it with the learned potential PET-OMat"}, "ground_state": {"method": "r²SCAN", "program": "our DFT code", "energy_above_hull_meV_per_atom": 70, "magnetic_order": "antiferromagnetic"}, "notes_on_the_results": {"notes": ["The spins were started in the crystal's antiferromagnetic order. The reference, vanadium, is calculated with no moments allowed, so any shift includes what the moments themselves do. The calculated moment on V, if it is real, would split the line into a multiplet. That is left out, since the level is averaged over both spins, so a spectrum's tallest peak may lie elsewhere. The hole changes its atom's valence moment from 1.3 to 2.4 μB. A real line then has satellites, and this is the energy of its best screened part.", "The remaining notes are on the crystal's structure and ground state.", "In its magnetic order, a distortion strains the crystal by up to 0.5%, which is averaged out in the structure that is given."]}, "run_times": {"this_property": ["VASP, r²SCAN ground state with its core levels, 2 runs: 14 s (1 atom, 25×25×25 k-mesh) and 8.9 min (16 atoms, 676 k-points, spin-polarised) on 16 vCPUs (AMD EPYC).", "VASP, r²SCAN ΔSCF core-level binding energy from a ground state and a core-hole run, 2 runs: 2.9 min (27 atoms, 4×4×4 k-mesh) and 63 min (64 atoms, 54 k-points, spin-polarised) on 16 vCPUs (AMD EPYC).", "Together these used 20 vCPU-hours.", "Its runs, timed or not, include those on its reference."]}}